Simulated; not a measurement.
{"formula": "LaGaTe2", "space_group": "R-3m", "property": "effective masses", "method": {"name": "r²SCAN+rVV10 without spin–orbit coupling or phonons, as the bare bands' conductivity masses, averaged over each edge's carriers at 300 K", "program": "The DFT code and BoltzTraP2 26.3.1", "known_error": "In our tests against HSE06 with spin–orbit coupling, r²SCAN's mean masses were 8% off for the electrons of 12 semiconductors and 13% off for the holes of nine, which were mostly too light."}, "notes": ["A carrier's mass is the harmonic mean over directions.", "The distance to the next band is the least at one k-point, among the states within 0.1 eV of the edge.", "Spin–orbit coupling on its heavy atoms can change the masses markedly.", "Coordinates of k are in the reciprocal axes of the conventional cell.", "The remaining notes are on the crystal's structure and ground state.", "Without spin–orbit coupling, a narrow gap in r²SCAN+rVV10 of a compound of Sb, Te, Hg or Tl can be too wide as well as too narrow."], "values": {"electron_mass_mₑ": 0.53, "electron_masses_by_direction_mₑ": {"in the ab plane": 0.44, "along c": 0.87}, "electron_density_of_states_mass_mₑ": 1.4, "effective_density_of_conduction_states_at_300_K_per_cm3": 4.1e+19, "conduction_bottom_at": "zone-boundary point k = (0, 0.5, 1)", "distance_to_the_next_conduction_band_eV": 0.89, "hole_mass_mₑ": 0.23, "hole_masses_by_direction_mₑ": {"in the ab plane": 0.2, "along c": 0.32}, "hole_density_of_states_mass_mₑ": 0.22, "effective_density_of_valence_states_at_300_K_per_cm3": 2.7e+18, "valence_top_at": "zone-boundary point k = (0, 0, 1.5)", "distance_to_the_next_valence_band_eV": 1.28}, "structure": {"cell": {"a": 4.549, "c": 22.694}, "sites": [["La", "3a", 0, 0, 0], ["Ga", "3b", 0, 0, 0.5], ["Te", "6c", 0, 0, 0.2507]], "relaxed_in": "r²SCAN+rVV10", "starting_structure": "a calculated one from the Alexandria database"}, "ground_state": {"method": "r²SCAN+rVV10", "program": "dft", "energy_above_hull_meV_per_atom": 156, "magnetic_order": "none"}, "notes_on_the_results": {"notes": ["The remaining notes are on the crystal's structure and ground state.", "Another structure of this formula, one from Alexandria in space group P2_1/m, lies 132 meV per atom below the crystal."]}, "run_times": {"this_property": ["r²SCAN+rVV10 single point with band energies, 4 runs (4 atoms, 196 k-points): from 7 s (bands at 169 k-points) to 14 s (bands at 256 k-points) on 4 vCPUs (AMD EPYC), summing to 37 s.", "r²SCAN+rVV10 single point with band energies, 2 runs (4 atoms, 196 k-points, bands at 320 k-points): 9 to 10 s each on 16 vCPUs (AMD EPYC).", "BoltzTraP2, band interpolation and Boltzmann transport (4 atoms, 2 bands, 612 irreducible k-points): 32 s on 4 vCPUs (AMD EPYC).", "Together these used 9.7 vCPU-minutes."]}}